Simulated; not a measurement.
{"formula": "K2PaSbO6", "space_group": "P4/mmm", "property": "orbital make-up of the electronic states", "method": {"name": "r²SCAN, with Löwdin's projections of the states", "program": "our DFT code", "known_error": "In our tests on 61 crystals, our DFT code and VASP agreed within 0.05 eV on a centre and 1 point on a share nine times in ten, but another choice of orbitals often changes a share by 10 to 60% of itself, and typically moves a centre by 0.1 eV, or by 0.3 for an early metal's d and 0.7 for a metal's p."}, "notes": ["Our DFT code projects the states on free atoms' orbitals, made orthogonal by Löwdin's method, and our own script averages over energy, so counts and shares are approximate.", "A shell's centre is the mean energy of the middle 80% of its filled states, over all its element's atoms, and its marks are the means around their 10% and 90% points. Its count includes its share of the bonds, so a formally empty shell has one too.", "What a shell has below the lowest energy that is counted, as in the 2s bands of N, O and F, is left out, so its count can be short.", "Energies are from the valence-band top, and states are counted down to −12 eV, or −17 for K 3p and Sb 5s. A shell may have gaps between its marks, so its centre is a mean and needn't be a level. Weight in a distant band can pull a mark far out, and the centre too.", "In reality the 5f states of Pa are much changed by spin–orbit coupling and by correlation, which are left out, so their figures are only a rough guide.", "The shares of the highest filled and the lowest empty state are means over any states that are degenerate with them. Those within 0.3 eV can differ, since a flatter band nearby can outweigh that state.", "The rest of the states lies in shells that aren't named, such as most elements' outer s, or in no orbital, as between the atoms. Most metals' empty p shells aren't projected on, so their neighbours' counts and shares take in part of that weight.", "The d shell of Pa is wide enough to take in part of the neighbours' states, so its weight in the filled states can be too high.", "These states are calculated without spin–orbit coupling, which would split Sb 5p.", "The remaining notes are on the crystal's structure and ground state.", "Few compounds of Pa have been made, so a missing competing phase is likelier than usual.", "Where empty 5f levels set the gap, that in r²SCAN can be far narrower than a hybrid functional's, and we haven't tested it against measurement."], "caution": "The crystal's structure or ground state is in some doubt; see the notes after the results.", "structure": {"cell": {"a": 5.878, "c": 4.198}, "sites": [["K", "2e", 0, 0.5, 0.5], ["Pa", "1a", 0, 0, 0], ["Sb", "1c", 0.5, 0.5, 0], ["O", "1b", 0, 0, 0.5], ["O", "1d", 0.5, 0.5, 0.5], ["O", "4j", 0.2615, 0.2615, 0]], "relaxed_in": "r²SCAN", "starting_structure": "a calculated one from the Alexandria database"}, "values": {"filled_shells": {"K 3p": {"electrons_per_atom": 6.0, "centre_eV": -11.69, "lower_mark_eV": -11.8, "upper_mark_eV": -11.6}, "Pa 6d": {"electrons_per_atom": 1.7, "centre_eV": -3.38, "lower_mark_eV": -6.3, "upper_mark_eV": -1.9}, "Pa 5f": {"electrons_per_atom": 1.5, "centre_eV": -2.25, "lower_mark_eV": -3.9, "upper_mark_eV": -1.0}, "Sb 5s": {"electrons_per_atom": 0.8, "centre_eV": -7.81, "lower_mark_eV": -12.1, "upper_mark_eV": -5.9}, "Sb 5p": {"electrons_per_atom": 1.1, "centre_eV": -4.33, "lower_mark_eV": -5.6, "upper_mark_eV": -2.4}, "O 2p": {"electrons_per_atom": 4.9, "centre_eV": -2.12, "lower_mark_eV": -4.6, "upper_mark_eV": -0.5}}, "shares_within_0.3_eV_of_the_valence_band_top_percent": {"O 2p": 96, "Pa 5f": 2, "the rest": 2}, "shares_within_0.3_eV_of_the_conduction_band_bottom_percent": {"Pa 5f": 48, "Sb 5s": 21, "O 2p": 16, "Pa 6d": 2, "Sb 5p": 1, "the rest": 12}, "shares_of_the_highest_filled_state_percent": {"O 2p": 99, "the rest": 1}, "shares_of_the_lowest_empty_state_percent": {"Sb 5s": 41, "O 2p": 28, "Pa 6d": 11, "the rest": 20}}, "ground_state": {"method": "r²SCAN", "program": "our DFT code", "energy_above_hull_meV_per_atom": 49, "magnetic_order": "none"}, "notes_on_the_results": {"notes": ["The highest energy at which K 3p holds most of the states is −11.54 eV, and the next band begins 2.60 eV above that.", "The remaining notes are on the crystal's structure and ground state.", "The crystal lies 49 meV per atom above another structure of this formula, one from our own calculations in space group Fm-3m."]}, "run_times": {"this_property": ["Our DFT code, r²SCAN single point with density of states (10 atoms, 150 k-points, 1,300-point k-mesh for the density of states): 14 s on 16 vCPUs (Intel Xeon)."]}}